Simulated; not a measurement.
{"formula": "CuInTe2", "space_group": "I-42d", "property": "sound speeds, the Debye temperature, and rough estimates of the thermal conductivity", "method": {"name": "Christoffel's equation for sound, starting from the crystal as relaxed in PBE+D3", "program": "dft", "run_in": "PBE+D3", "by_quantity": ["Debye temperature, longitudinal speed of sound, transverse speed of sound: PBE+D3, from the elastic constants"], "in_general": "The elastic constants, from strained cells in the ground state's own method, give the speeds and the Debye temperature. Cahill's model gives the conductivity of a glass, and Slack's formula a rough one for the crystal, with no scattering calculated and the anharmonicity guessed from Poisson's ratio. In our test on 51 measured crystals, with r²SCAN's elastic constants, Slack's was typically off by a factor of 2.6, either way. The ground state's own program gives the stresses. Our own scripts fit the elastic constants to them, and apply the published formulas."}, "structure": {"cell": {"a": 6.202, "c": 12.433}, "sites": [["Cu", "4a", 0, 0, 0], ["In", "4b", 0, 0, 0.5], ["Te", "8d", 0.214, 0.25, 0.125]], "relaxed_in": "PBE+D3", "starting_structure": "a measured one from the Crystallography Open Database"}, "values": {"longitudinal_sound_speed_of_a_polycrystal_in_km/s": 3.54, "shear_sound_speed_of_a_polycrystal_in_km/s": 1.8, "Debye_mean_of_the_sound_speeds_in_km/s": 2.0, "highest_sound_speed_in_any_direction_in_km/s": 3.78, "lowest_sound_speed_in_any_direction_in_km/s": 1.39, "acoustic_impedance_of_a_polycrystal_in_MRayl": 21.3, "Debye_temperature_from_the_elastic_constants_in_K": 192, "least_lattice_thermal_conductivity_at_300_K_by_Cahill's_model_in_W/(m_K)": 0.4, "lattice_thermal_conductivity_at_300_K_by_Slack's_formula_in_W/(m_K)": null}, "notes_on_the_results": {"notes": ["Sound, from the elastic constants by the DFT code's PBE+D3: in a polycrystal 3.54 km/s lengthwise and 1.80 in shear, from a bulk modulus of 49.3 GPa, a shear modulus of 19.6 GPa and a density of 6.02 g/cm³. Its acoustic impedance is 21.3 MRayl.", "The three waves' speeds in km/s are 3.29, 2.15 and 2.13 along a; 3.28, 2.13 and 2.13 along c. Over all directions they range from 1.39 to 3.78.", "Debye temperature: 192 K, from a mean speed of 2.00 km/s, which is over the single crystal's directions and weights the slowest waves most.", "Cahill's model gives 0.40 W/(m K) at 300 K for the conductivity that its lattice would have as a glass, which is roughly the least that it could have.", "In PBE+D3 it is a metal, whose electrons carry and scatter heat, so Slack's estimate is left out."]}, "run_times": {"this_calculation": ["PBE+D3 relaxation in a fixed cell for the elastic constants, 4 runs (8 atoms, 11×11×11 k-mesh): from 82 s (6 steps) to 5.9 min (5 steps) on 16 vCPUs, summing to 15 min."]}}